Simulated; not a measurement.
{"formula": "BeP2", "space_group": "C2/c", "property": "point defect", "of": {"defect": "Ge on P's site", "site": ["P", "4e", 0, 0.5578, 0.25]}, "method": {"name": "DD-RSH-CAM supercell at one k-point, with the atoms held where r²SCAN left them after a search in PBEsol, and corrected for its size", "program": "VASP 6.6.1, with our DFT code for the band gap and the permittivities, and pydefect 0.10.1 for the correction", "known_error": "Four deep acceptors' levels were 0.4 to 1.2 eV deeper than measured."}, "notes": ["Only the nearest neighbours are listed, so longer bonds may be left out."], "caution": "Some of these results are doubtful; see the notes after them.", "structure": {"cell": {"a": 10.041, "b": 10.04, "c": 7.923, "beta": 108.42}, "sites": [["Be", "8f", 0.0835, 0.1864, 0.0765], ["Be", "8f", 0.1703, 0.4394, 0.4269], ["P", "4e", 0, 0.067, 0.25], ["P", "4e", 0, 0.5578, 0.25], ["P", "8f", 0.0807, 0.312, 0.5796], ["P", "8f", 0.1659, 0.064, 0.9158], ["P", "8f", 0.2462, 0.3122, 0.2531]], "relaxed_in": "r²SCAN", "starting_structure": "a calculated one from the Materials Project"}, "values": {"host_band_gap_eV": 1.58, "stable_charges": [0, -1], "further_charges_may_be_stable": true, "transition_levels": [{"charges": "0/-1", "above_valence_band_eV": null, "below_conduction_band_eV": null}]}, "ground_state": {"method": "r²SCAN", "program": "our DFT code", "energy_above_hull_meV_per_atom": 0, "magnetic_order": "none"}, "notes_on_the_results": {"notes": ["Charges from +1 to −1 were calculated, in a supercell of 72 atoms whose images lie 10.0 Å apart. There, at one mean-value k-point, away from Γ, VASP relaxed nine defect structures with PBEsol, and then, with r²SCAN, the best at each charge that the defect held. A relaxation stops, often at its first step in the second functional, once it is predicted to gain under 4 meV more in the first or 8 meV in the second, and that gain is counted. One that runs out of steps may have up to 50 meV left. The size correction (after Kumagai and Oba) uses a static permittivity of 9.2 to 9.4 by axis. Of three sites it is on the one that is lowest at a charge of −1, by 0.13 and 0.40 eV in PBEsol. Its other charges were started only there, and on another site its levels may differ. Of the five sites that P has, only three were calculated.", "VASP then ran DD-RSH-CAM on three of the defect's structures and on the perfect cell, with the atoms held. Those are the states that were stable in r²SCAN or might become so, and the hybrid hasn't tested any other charge. The valence-band top is the perfect cell's highest level, moved by r²SCAN's step from its k-point to the true top, and the gap of 1.6 eV is DD-RSH-CAM's by our DFT code. DD-RSH-CAM's share of exact exchange falls from 100% at short range to 11% at long range, which is the inverse of the crystal's electronic permittivity, and is half way between at 0.4 Å.", "A carrier is widely spread in the hybrid. In so small a cell its exchange with itself and the size correction then make its level too deep, so that isn't settled. In our tests such acceptors came out 0.15 to 0.35 eV deeper than measured.", "A charge of +1 isn't counted, since its last carriers are probably the band's own, which only so small a cell holds near the defect.", "As the Fermi level rises through the gap, the defect's charge seems to go from +1 to 0, then −1. (+1/0) isn't settled, and came out 0.15 eV above the valence-band top and 1.44 eV below the conduction-band bottom. (0/−1) isn't settled, and came out 0.48 eV above the valence-band top and 1.10 eV below the conduction-band bottom.", "Counting from the valence-band top, the study from r²SCAN's energies, in HSE06's gap of 1.5 eV, has (0/−1) at 0.26 eV. That puts (0/−1) 1.29 eV below HSE06's conduction-band bottom.", "At a charge of −1, it has 2 Be at 2.24 Å and 2 P at 2.33 Å, where P had 2 Be at 2.19 Å and 2 P at 2.21 Å. At a charge of 0, with one unpaired electron, it has 2 Be at 2.23 to 2.28 Å and 2 P at 2.32 Å, where P had 2 Be at 2.19 Å and 2 P at 2.21 Å. At a charge of +1, it has 2 Be at 2.23 to 2.32 Å and 2 P at 2.30 to 2.34 Å, where P had 2 Be at 2.19 Å and 2 P at 2.21 Å.", "At a charge of +1 and 0 a carrier has a wide orbital, which in so small a cell gains up to 0.20 eV too much by exchange with itself, so it may be bound that much less.", "The remaining notes are on the crystal's structure and ground state.", "At its size, the gap in r²SCAN is typically 20 to 40% too narrow, by our tests, and can be under half the real one."]}, "run_times": {"this_property": ["Our DFT code, r²SCAN DFPT permittivity and Born charges with their ground state (24 atoms, 60 k-points, further k-points of its own for the field's response): 44 s on 16 vCPUs (AMD EPYC).", "Our DFT code, RPA@r²SCAN dielectric matrix at one q-point with its ground state (24 atoms, 2 k-points, 1,581 empty bands, 150 eV screening cutoff): 64 s on 16 vCPUs (Intel Xeon).", "Our DFT code, DD-RSH-CAM single point (24 atoms, 45 k-points): 1.8 min on 16 vCPUs (AMD EPYC).", "Our DFT code, DD-RSH-CAM's screened stand-in single point with band energies (24 atoms, 45 k-points, bands at 4 k-points): 3.3 min on 16 vCPUs (AMD EPYC).", "Our DFT code, r²SCAN single point (24 atoms, 32 k-points): 19 s on 4 vCPUs (Intel Xeon).", "Our DFT code, HSE06 single point with band energies (24 atoms, 45 k-points, bands at 4 k-points): 2.4 min on 16 vCPUs (AMD EPYC).", "Our DFT code, r²SCAN single point with band energies (24 atoms, 48 k-points, bands at 4 k-points): 22 s on 4 vCPUs (Intel Xeon).", "Our DFT code, r²SCAN DFPT Γ-point phonons, permittivity and Born charges with their ground state (24 atoms, 60 k-points, further k-points of its own for the field's response): 52 s on 16 vCPUs (AMD EPYC).", "pydefect, finite-size charge corrections, 11 runs: 1 to 3 s each on 4 vCPUs (AMD EPYC), summing to 25 s.", "Its runs, timed or not, include those on the perfect crystal, and the semilocal search for the defect's structures."]}}